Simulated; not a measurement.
{"formula": "Sr2Al6O11", "space_group": "Pnnm", "property": "a calculation that gave no result", "of": {"calculation": "a search for hops in a learned potential", "settings": {"ion": "O", "by": "interstitial"}}, "method": {"name": "a search for hops in a learned potential, for the crystal as relaxed in r²SCAN", "program": "UPET 0.3.1, and the DFT code"}, "notes": ["The remaining notes are on the crystal's structure and ground state.", "The gap in r²SCAN is typically 20 to 30% too narrow, by our tests."], "structure": {"cell": {"a": 4.883, "b": 21.936, "c": 8.404}, "sites": [["Sr", "4g", 0.0392, 0.1545, 0], ["Sr", "4g", 0.3818, 0.6386, 0], ["Al", "2a", 0, 0, 0], ["Al", "2c", 0, 0.5, 0], ["Al", "4e", 0, 0, 0.3331], ["Al", "8h", 0.0085, 0.4256, 0.321], ["Al", "8h", 0.1191, 0.286, 0.2054], ["O", "4g", 0.062, 0.2966, 0], ["O", "4g", 0.3294, 0.4551, 0], ["O", "4g", 0.3267, 0.0558, 0], ["O", "8h", 0.0033, 0.6537, 0.3187], ["O", "8h", 0.0246, 0.7843, 0.2629], ["O", "8h", 0.1504, 0.9513, 0.163], ["O", "8h", 0.1773, 0.5482, 0.1583]], "relaxed_in": "r²SCAN", "starting_structure": "a measured one from the Crystallography Open Database"}, "ground_state": {"method": "r²SCAN", "program": "dft", "energy_above_hull_meV_per_atom": 0, "magnetic_order": "none"}, "notes_on_the_results": {"notes": ["No barrier is given for interstitial O, since the search in the learned potential failed to reach the saddle of a hop that may decide the barrier, and a second search, in PET-OMat, gave no sound path either. So DFT had no sound path to calculate. The search ran in the learned potential PET-MAD, in a supercell of 152 atoms that repeats every 9.7 Å, with the crystal's lattice held. The interstitial and its saddles were then relaxed again in a cell of 304 atoms (9.8 Å), whose energies are given. The potential has no notion of charge. The interstitial can rest in several forms. Form A is at (0.21, 0.39, 0.00), with 1 O at 1.50 Å. Form B, which is 0.06 eV higher, is a pair of O atoms 1.48 Å apart that share one O1 site. Form C, which is 0.06 eV higher, is at (0.02, 0.73, 0.05), with 1 Al at 1.79 Å and 1 O at 1.48 Å. Form D, which is 0.60 eV lower, is at (0.13, 0.37, 0.12), with 2 Al at 1.81 to 1.85 Å, 2 Sr at 2.51 Å and 5 O at 2.38 to 2.71 Å. Form F, which is 0.45 eV lower, is at (0.29, 0.25, 0.41), with 2 Al at 1.87 Å, 2 Sr at 2.45 to 2.49 Å and 3 O at 2.35 to 2.54 Å. Form O, which is 0.65 eV lower, is at (0.10, 0.28, 0.46), with 1 Al at 1.88 Å, 2 Sr at 2.54 to 2.57 Å and 4 O at 2.43 to 2.73 Å. Form E is 0.20 eV higher, G is 0.38 eV higher, H is 0.49 eV higher, I is 0.51 eV higher, J is 0.43 eV higher, K is 0.52 eV higher, L is 0.56 eV higher, M is 0.61 eV higher, N is 0.65 eV higher and P is 0.76 eV higher. Energies are counted from the interstitial's lowest form. The interstitial's lowest hops are one from form F to form B, in which 2 atoms move together, by 1.11 and 0.75 Å, with its saddle at 0.71 eV; one from form D to form B, in which 2 atoms move, but not in step, by 1.10 and 0.77 Å, at 0.71 eV; one from form F to form C, in which 2 atoms move together, by 2.21 and 2.14 Å, at 0.71 eV; one from form D to form F, in which 2 atoms move together, by 2.66 and 1.88 Å, at 0.79 eV in the smaller cell; one from form G to form L, in which 3 atoms move together, by 2.20, 1.08 and 0.82 Å, at 0.89 eV in the smaller cell. A saddle that is given only for the smaller cell couldn't be followed into the larger. Of 160 candidate hops, 22 were followed to a saddle. As the potential relaxes them, without DFT, the hops that it followed to a saddle cross the crystal along ⟨101⟩ at 0.79 eV, which is at best an upper limit. That figure doesn't count as a value. Halfway along, and roughly relaxed by the potential in the smaller cell, 5 hops whose saddles weren't reached lie at 0.08 eV (though its saddle is probably over 0.12), 0.18 eV, 0.46 eV, 0.51 eV and 0.60 eV. The search broke down there, so that is no result. 4 of their bands had their highest images at 21.87 eV, 22.38 eV, 28.23 eV and 20.09 eV when given up, which is no result either. The search was then repeated with PET-OMat as the potential. As the potential relaxes them, without DFT, the hops that it followed to a saddle cross the crystal in the ac plane at 0.61 eV, which fails a check and may be far off. That figure doesn't count as a value. As the potential relaxes it, a form of the interstitial has equivalent places 0.6 Å apart, which the search counts as one. No saddle was sought for the step between them, so if the path needs that step, the barrier may be higher. Halfway along, and roughly relaxed by the potential in the smaller cell, 3 hops whose saddles weren't reached lie at 0.46 eV, 0.52 eV and 0.57 eV. The search broke down there, so that is no result. Their bands had their highest images at 17.51 eV, 12.88 eV and 24.02 eV when given up, which is no result either. Every barrier, place, length and energy here, but the perfect crystal's, comes from structures that the learned potential relaxed and DFT didn't. Fixed settings of the search for hops, unless a run says otherwise: BFGS relaxes the defect's forms to 0.015 eV/Å or for 150 steps, whichever comes first. Each hop is first relaxed halfway along, in up to 5 of the roomiest ways past the atoms in between. Only hops that may bear on a barrier, and a few more, get a band, by one of those ways. Another way gets one only if its middle lies below that band's top, so a lower way can be missed. A band starts with 5 to 9 images between its ends, and has springs of 1 eV/Å² and the improved tangent. FIRE moves it to 0.3 eV/Å or for 25 steps, and then, with its top image climbing and looser limits for the others, to 0.04 eV/Å or for 80 steps. A band that passes a resting place is split there. A top image that hasn't settled is then moved on its own, by BFGS. A hop is given up if its ends relax to other places, if over 0.12 eV/Å is left on its top image, or if an atom jumps over 2.2 Å between images. In a larger cell BFGS relaxes each form and saddle to 0.01 eV/Å or for 110 steps, with a saddle kept from moving along its unstable mode, or along its band if none is found. It counts as lost there if its fastest atom's distance to one of its 4 nearest neighbours changes by over 0.3 Å. Any band still running 120 minutes into the search is stopped, and so is any relaxation at 180 minutes. Fixed settings of the denser bands in PET-MAD: up to 12 hops that still have no saddle, and may decide the easiest path or the barrier that was asked for, get such bands from two starts, and keep the lower. Those have 7 to 35 images between their ends, whatever number the run has set, and springs of 5 eV/Å². FIRE moves them whole for up to 250 steps, and only then do their top images climb, by BFGS. They are given up 220 minutes into the search, and in this potential the search's other two limits on time are 180 minutes longer than usual. Within one search, any second potential only recalculates the energies, with no atom moved, and its figures aren't given here."]}, "run_times": {"this_calculation": ["The learned potential PET-MAD, relaxations and nudged elastic bands for an interstitial's hops, then single points of the smaller cell in PET-OMat (153 atoms, at least 22 paths, minima and saddles relaxed again with 305 atoms): 5.2 h on 16 vCPUs (AMD EPYC).", "The learned potential PET-OMat, relaxations and nudged elastic bands for an interstitial's hops, then single points of the smaller cell in PET-MAD (153 atoms, at least 23 paths, minima and saddles relaxed again with 305 atoms): 4.0 h on 16 vCPUs (Intel Xeon).", "Together these used 147 vCPU-hours."]}}